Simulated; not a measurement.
{"formula": "Ru2Rh5Pt2", "space_group": "P-1", "property": "plasma frequency and Fermi velocity", "method": {"name": "r²SCAN", "program": "The DFT code and BoltzTraP2 26.3.1", "known_error": "In our tests on 28 metals, its plasma frequencies missed the measured ones by 13% in the median and were mostly too high, most of all in the magnets Fe and FeSn, at 1.7 and 2.6 times the measured."}, "caution": "Some of these results are doubtful; see the notes after them.", "values": {"plasma_frequency_eV": null, "rms_fermi_velocity_1e5_m_per_s": null, "resistivity_times_mean_free_path_1e-16_ohm_m2": null}, "structure": {"cell": {"a": 4.678, "b": 4.689, "c": 6.059, "alpha": 74.9, "beta": 82.55, "gamma": 80.36}, "sites": [["Ru", "2i", 0.4462, 0.2248, 0.1096], ["Rh", "1a", 0, 0, 0], ["Rh", "2i", 0.1126, 0.56, 0.7855], ["Rh", "2i", 0.2266, 0.1054, 0.5563], ["Pt", "2i", 0.3298, 0.6678, 0.3305]], "relaxed_in": "r²SCAN", "starting_structure": "a calculated one from the Alexandria database"}, "ground_state": {"method": "r²SCAN", "program": "dft", "energy_above_hull_meV_per_atom": 24, "magnetic_order": "none"}, "notes_on_the_results": {"notes": ["The sums over the Fermi surface are at 300 K, without spin–orbit coupling. The plasma frequency is Drude's, unscreened. All electrons are taken to have one mean free path λ, which isn't calculated. Correlations that make electrons heavier are left out. The figures below failed a check, so they are only a guide, and aren't given as values.", "The plasma frequency is 6.00 eV at 20° from [10−1], 5.87 at 12° from b and 5.58 at 9° from [1−11], with a root mean square of 5.82. The root-mean-square velocity is 4.01 × 10⁵ m/s. On their own k-mesh, these sums have 1.13 states per eV and atom at the Fermi level.", "The resistivity times λ is 6.11 × 10⁻¹⁶ Ω m² at 17° from [11−1], 6.33 at 18° from b and 6.80 at 14° from [101], with a harmonic mean of 6.40.", "These figures fail our check of the slopes at some points, where the interpolated ones are about 12% too shallow."]}, "run_times": {"this_property": ["r²SCAN single point with band energies, 30 runs (9 atoms, 378 k-points): from 14 s to 30 s (both of those: bands at 1,044 k-points) on 16 vCPUs (AMD EPYC), summing to 12 min.", "BoltzTraP2, band interpolation and Boltzmann transport, 3 runs (9 atoms): from 5 s (10 bands, 302 irreducible k-points) to 23 s (11 bands, 2,404 irreducible k-points) on 4 vCPUs (Intel Xeon), summing to 34 s.", "BoltzTraP2, band interpolation and Boltzmann transport, 2 runs (9 atoms, 12 bands): 1.7 min (6,666 irreducible k-points) and 11 min (14,618 irreducible k-points) on 32 vCPUs (AMD EPYC).", "Together these used 10 vCPU-hours."]}}